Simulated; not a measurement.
{"formula": "CaMgAl", "space_group": "Imma", "property": "relaxed structure and formation energy", "method": {"name": "r²SCAN", "program": "dft", "known_error": "On alloys and other crystals with few anions or none in our tests, it missed measured formation enthalpies by 0.05 eV per atom and volumes by 1.5% on average. Its competing phases and elements may have used any of our builds. Put on one zero, their energies agreed within 0.13 meV per atom in nine of ten, but about one magnetic run in fifty ended in another state."}, "notes": ["A learned potential took the relaxation's first steps, and DFT finished it. No distortion of lower symmetry was looked for, except any that an order of spins or orbitals brings, so the crystal may be unstable against one.", "The hull is built from a list of measured and predicted phases of these elements, in the same method. Most of those were relaxed by a learned potential and then loosely by DFT, which in a few left the potential's cell as it was.", "The states at the Fermi level are averaged over about 0.1 eV.", "The formation energy is relative to fcc Ca, hcp Mg and fcc Al.", "Our list of phases has no other structure of this formula, so none was compared."], "structure": {"cell": {"a": 5.91, "b": 5.945, "c": 8.301}, "sites": [["Ca", "4e", 0, 0.25, 0.6301], ["Mg", "4c", 0.25, 0.25, 0.25], ["Al", "4a", 0, 0, 0]], "relaxed_in": "r²SCAN", "before_relaxation": {"source": "a calculated one from the Alexandria database", "space_group": "Imma", "cell": {"a": 5.923, "b": 5.956, "c": 8.335}, "sites": [["Ca", "4e", 0, 0.25, 0.63], ["Mg", "4c", 0.25, 0.25, 0.25], ["Al", "4a", 0, 0, 0]]}}, "values": {"formation_energy_eV_per_atom": -0.212, "energy_above_hull_meV_per_atom": 35, "cohesive_energy_eV_per_atom": 2.67, "band_gap_eV": 0.0, "states_at_fermi_level_per_eV_per_atom": 0.55, "unenhanced_sommerfeld_coefficient_mJ_per_K2_per_mol_of_atoms": 1.29, "density_g_per_cm3": 2.08, "volume_Å3_per_atom": 24.3, "magnetic_order": "none", "dimensions_of_bonding": 3, "is_polar": false, "nearest_neighbours_Å": {"Mg–Al": 2.95, "Ca–Al": 3.41}, "neighbours": {"Ca": "6 Al (2 at 3.41 and 4 at 3.48 Å), 6 Mg (4 at 3.47 and 2 at 3.48 Å) and 4 Ca (2 at 3.56 and 2 at 3.67 Å)", "Mg": "4 Al at 2.95 Å, 2 Mg at 2.96 Å and 6 Ca (4 at 3.47 and 2 at 3.48 Å) [icosahedron]", "Al": "4 Mg at 2.95 Å, 2 Al at 2.97 Å and 6 Ca (2 at 3.41 and 4 at 3.48 Å) [icosahedron]"}, "lowest_mixture_of_other_formulas": [{"formula": "CaAl2", "space_group": "Fd-3m", "share_of_atoms": 0.5, "formation_energy_eV_per_atom": -0.363, "structure_is_from": "the Materials Project"}, {"formula": "CaMg2", "space_group": "P6_3/mmc", "share_of_atoms": 0.5, "formation_energy_eV_per_atom": -0.131, "structure_is_from": "the Materials Project"}], "energy_above_that_mixture_meV_per_atom": 35}, "notes_on_the_results": {"notes": ["The relaxed crystal is itself among the listed phases, one from Alexandria.", "No lower state came from starting with parallel or opposed spins."]}, "run_times": {"relaxation_and_ground_state": ["The learned potential PET-MAD, first guess at the structure, which DFT may not use (6 atoms): 17 s on 4 vCPUs (Intel Xeon).", "r²SCAN single point, 10 runs: from 4 s (6 atoms, 6×6×6 k-mesh, light settings) to 28 s (12 atoms, 108 k-points, spin-polarised, light settings) on 4 vCPUs, summing to 2.6 min.", "r²SCAN relaxation (6 atoms, 300 k-points, 5 steps): 23 s on 4 vCPUs (Intel Xeon Platinum 8259CL).", "r²SCAN single point with band energies (6 atoms, 300 k-points, bands at 244 k-points): 15 s on 4 vCPUs (AMD EPYC 9R45).", "Together these used 14 vCPU-minutes."]}}